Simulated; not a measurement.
{"formula": "ZnSiN2", "space_group": "Pna2_1", "property": "the gap in a hybrid made for molecules, with unscreened exchange at long range", "method": {"name": "a long-range corrected hybrid, starting from the crystal as relaxed in r²SCAN", "program": "dft", "settings": {"hybrid": "LC-wPBE"}, "run_in": "LC-ωPBE", "as_run": ["The DFT code calculated the crystal as relaxed in r²SCAN, with no atom moved, in LC-ωPBE, which has no exact exchange at short range and 100% at long range, on PBE."], "in_general": "CAM-B3LYP (Yanai et al., 2004) and LC-ωPBE (Vydrov and Scuseria, 2006) lack a crystal's screening. Spin–orbit coupling and zero-point motion are left out. Allowing for those, in our tests CAM-B3LYP's gaps were 1 to 3 eV too wide in semiconductors and main-group oxides, and LC-ωPBE's 4 to 5, reaching 5 and 7 with partly filled d shells. CAM-B3LYP was within about 1 eV in alkali halides and alkaline-earth fluorides. The DFT code gives the levels and the moments. Our own scripts find the band edges, taking levels between the k-mesh's points from a like hybrid of shorter range."}, "notes": ["The DFT code calculated the crystal as relaxed in r²SCAN, with no atom moved, in LC-ωPBE, which has no exact exchange at short range and 100% at long range, on PBE."], "structure": {"cell": {"a": 5.235, "b": 6.254, "c": 5.022}, "sites": [["Zn", "4a", 0.0836, 0.1245, 0], ["Si", "4a", 0.0727, 0.6251, 0.001], ["N", "4a", 0.0555, 0.5988, 0.3469], ["N", "4a", 0.1077, 0.1519, 0.4055]], "relaxed_in": "r²SCAN", "starting_structure": "a calculated one from the Materials Project"}, "values": {"band_gap_by_LC-ωPBE_in_eV": 10.42}, "notes_on_the_results": {"notes": ["Band gap (LC-ωPBE): 10.42 eV, indirect, from the zone-boundary point k = (0, 0.5, 0.5) to Γ. The least direct gap is 10.69 eV, at Γ. r²SCAN's own gap is 3.87 eV, and its least direct gap is 4.15 eV. Here k is in the reciprocal axes of the conventional cell."]}, "run_times": {"this_calculation": ["LC-ωPBE single point (16 atoms, 36 k-points): 47 s on 16 vCPUs (Intel Xeon).", "The DFT code, double-range-separated hybrid single point with band energies (16 atoms, 36 k-points, bands at 8 k-points): 2.1 min on 16 vCPUs (Intel Xeon).", "Together these used 47 vCPU-minutes."]}}